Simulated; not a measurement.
{"formula": "Sc3Fe8Al", "space_group": "R3m", "property": "electric field gradients and quadrupole couplings", "method": {"name": "r²SCAN", "program": "dft", "known_error": "In our tests on 74 crystals, none a known magnet or with a U, 83 quadrupole couplings lay typically 10% from the measured ones, but small ones can be far off, and in four salts with nearly degenerate d orbitals Fe's Mössbauer splittings were mostly 1.6 to 3 times too large."}, "notes": ["The gradients are for atoms at rest. Vzz is the tensor's principal value of largest size. A coupling is the size of eQVzz/h, for the isotope's tabulated quadrupole moment Q (Stone, IAEA, INDC(NDS)-0833, 2021). A site's number counts its element's sites in the structure's order.", "The gradients are those of the magnetic state, whose order, uneven filling of the orbitals or slight distortion can give a site a gradient or an asymmetry that the structure's symmetry forbids. Where it makes a site's atoms differ, the largest is given. An NQR line leaves out the hyperfine field of that order, which would split it.", "The remaining notes are on the crystal's structure and ground state.", "r²SCAN puts the magnetic metals Cr, Fe and Co too low in energy beside many of their compounds, so one that has been made can seem unstable, most of all where that element is among its competing phases.", "r²SCAN can give a metal moments that are too large, or that the real one lacks, and can choose the wrong order."], "caution": "The crystal's structure or ground state is in some doubt; see the notes after the results.", "values": {"sites": {"Sc1": {"Vzz_1e21_V_per_m2": 0.1, "asymmetry": 0.0, "isotope": "45Sc", "quadrupole_coupling_size_MHz": 0.553, "highest_NQR_line_MHz": 0.118}, "Sc2": {"Vzz_1e21_V_per_m2": -0.34, "asymmetry": 0.0, "isotope": "45Sc", "quadrupole_coupling_size_MHz": 1.8, "highest_NQR_line_MHz": 0.386}, "Sc3": {"Vzz_1e21_V_per_m2": -0.06, "asymmetry": 0.0, "isotope": "45Sc", "quadrupole_coupling_size_MHz": 0.337, "highest_NQR_line_MHz": 0.072}, "Fe1": {"Vzz_1e21_V_per_m2": -5.4, "asymmetry": 0.0}, "Fe2": {"Vzz_1e21_V_per_m2": -7.06, "asymmetry": 0.0}, "Fe3": {"Vzz_1e21_V_per_m2": -6.39, "asymmetry": 0.17}, "Fe4": {"Vzz_1e21_V_per_m2": -7.13, "asymmetry": 0.11}, "Al": {"Vzz_1e21_V_per_m2": 0.17, "asymmetry": 0.0, "Vzz_axis": "along c (towards a neighbouring Sc)", "isotope": "27Al", "quadrupole_coupling_size_MHz": 0.611, "highest_NQR_line_MHz": 0.183}}}, "structure": {"cell": {"a": 4.939, "c": 24.168}, "sites": [["Sc", "3a", 0, 0, 0], ["Sc", "3a", 0, 0, 0.1265], ["Sc", "3a", 0, 0, 0.504], ["Fe", "3a", 0, 0, 0.3154], ["Fe", "3a", 0, 0, 0.8135], ["Fe", "9b", 0.1647, 0.8353, 0.8979], ["Fe", "9b", 0.1672, 0.8328, 0.3956], ["Al", "3a", 0, 0, 0.6271]], "relaxed_in": "r²SCAN", "starting_structure": "a calculated one, made by putting other elements into a structure from the Materials Project or the Crystallography Open Database and relaxing it with the learned potential PET-OMat"}, "ground_state": {"method": "r²SCAN", "program": "dft", "energy_above_hull_meV_per_atom": 33, "magnetic_order": "antiferromagnetic", "kind_of_order_is_decided_in_this_method": false}, "notes_on_the_results": {"notes": ["By Löwdin's projections, Al's p orbital along the axis of Vzz holds 0.94 electrons, and the two across it 0.97 each on average. These counts move charge from anions to cations, so they compare only between sites with like neighbours, and to about 0.03 electron. In our tests an imbalance of under 0.2 electron followed the gradient poorly.", "At Sc1, Sc2, Sc3, Fe1, Fe2, Fe3 and Fe4, a coarser mesh of k-points may change the gradient by up to a quarter, or by 0.04 × 10²¹ V/m² where it is small.", "The remaining notes are on the crystal's structure and ground state.", "The magnetic order is undecided, since the lowest states are too close to rank with confidence."]}, "run_times": {"this_property": ["r²SCAN single point with electric field gradients, 2 runs (24 atoms, spin-polarised): 72 s (256 k-points) and 1.8 min (675 k-points) on 16 vCPUs (AMD EPYC).", "r²SCAN single point (24 atoms, 256 k-points, spin-polarised): 90 s on 16 vCPUs (AMD EPYC).", "Together these used 71 vCPU-minutes."]}}